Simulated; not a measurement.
{"formula": "Ca4RhAg2", "space_group": "R-3m", "property": "plasma frequency and Fermi velocity", "method": {"name": "r²SCAN", "program": "The DFT code and BoltzTraP2 26.3.1", "known_error": "In our tests on 28 metals, its plasma frequencies missed the measured ones by 13% in the median and were mostly too high, most of all in the magnets Fe and FeSn, at 1.7 and 2.6 times the measured."}, "notes": ["BoltzTraP2 interpolated the bands from 826 irreducible k-points. The sums over the Fermi surface are at 300 K, without spin–orbit coupling. The plasma frequency is Drude's, unscreened. All electrons are taken to have one mean free path λ, which isn't calculated. Correlations that make electrons heavier are left out."], "structure": {"cell": {"a": 5.063, "c": 25.037}, "sites": [["Ca", "6c", 0, 0, 0.1207], ["Ca", "6c", 0, 0, 0.371], ["Rh", "3a", 0, 0, 0], ["Ag", "6c", 0, 0, 0.2513]], "relaxed_in": "r²SCAN", "starting_structure": "a calculated one from the Alexandria database"}, "values": {"plasma_frequency_eV": 3.26, "rms_fermi_velocity_1e5_m_per_s": 4.89, "resistivity_times_mean_free_path_1e-16_ohm_m2": 23.5, "lowest_plasma_frequency_eV": 3.23, "highest_plasma_frequency_eV": 3.33, "resistivity_times_mean_free_path_along_best_axis_1e-16_ohm_m2": 22.7, "resistivity_times_mean_free_path_along_worst_axis_1e-16_ohm_m2": 23.9}, "ground_state": {"method": "r²SCAN", "program": "dft", "energy_above_hull_meV_per_atom": 73, "magnetic_order": "none"}, "notes_on_the_results": {"notes": ["The plasma frequency is 3.23 eV in the ab plane and 3.33 along c, with a root mean square of 3.26. On their own k-mesh, these sums have 0.45 states per eV and atom at the Fermi level.", "The resistivity times λ is 23.9 × 10⁻¹⁶ Ω m² in the ab plane and 22.7 along c, with a harmonic mean of 23.5."]}, "run_times": {"this_property": ["r²SCAN single point with band energies, 2 runs (7 atoms, 256 k-points): 14 s (bands at 58 k-points) and 14 s (bands at 132 k-points) on 4 vCPUs (AMD EPYC).", "r²SCAN single point with band energies, 5 runs (7 atoms, 256 k-points): from 7 s (bands at 290 k-points) to 16 s (bands at 826 k-points) on 16 vCPUs (AMD EPYC), summing to 60 s.", "BoltzTraP2, band interpolation and Boltzmann transport, 4 runs (7 atoms, 4 bands): from 4 s (58 irreducible k-points) to 8 s (826 irreducible k-points) on 4 vCPUs (AMD EPYC), summing to 20 s.", "Together these used 19 vCPU-minutes."]}}